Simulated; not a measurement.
{"fragment": "SiF2(CH3)2", "formula": "SiC2H6F2", "face": "W(110)", "about": "Part of a network of reactions for the thermal atomic layer deposition of W on itself. The slab was cut from the crystal at rev-vdW-DF2's lattice (a = 3.172 Å), and is 6.7 Å thick, with its lowest 50% of atoms held. In rev-vdW-DF2's tests of this slab with Cl, CO and an adatom, a finer k-mesh than the energies' moved an energy of adsorption by up to 0.04 eV (2.1%), a wider cell (where the site was the same) by 0.010 eV (0.5%), and more held layers by 0.02 eV (0.8%), where the percentages are of those energies' mean size.", "method": "Plane-wave PAW DFT. rev-vdW-DF2 made the structures and vibrations, from starts that learned potentials proposed, and r²SCAN+rVV10, optB88-vdW and RPBE are single points on those structures. optB88-vdW is close kin to rev-vdW-DF2, so their agreement shows little, and RPBE has no dispersion, so it binds large fragments too weakly. A star marks what is adsorbed. Each fragment is alone in its cell on a clean face, where a film that grows is crowded and rough. Energies are electronic, with no zero-point energy unless they say so. The slab is W64, with its lowest 32 atoms held, in a cell of 1.14 nm² by 27.5 Å, with a dipole correction. Its k-mesh is 3×3 for structures and 3×3 for energies, which are extrapolated from a Gaussian smearing of 0.2 eV. Each energy had a search for lower electronic states. rev-vdW-DF2's also tested for a magnet, and the other methods have spin only where it found one. Free molecules and solids were relaxed in rev-vdW-DF2 too, in cells and meshes of their own, and each method has one cutoff for them and the slab. Atoms count as bonded within 1.22 times the sum of their covalent radii plus 0.1 Å, and hollows of different stacking aren't told apart. Wavenumbers are with the slab held still, so by the reduced mass the stretch of a bond to one of its atoms is too low, by up to about half where that atom is much the lighter.", "search": "The learned potential PET-MAD relaxed 112 starts, which were made by bringing the free molecule down onto the face, so a form that lies behind a barrier isn't among them. It then tried 96 changes to the lowest. Another learned potential relaxed 144 more starts. DFT relaxed 5 of the proposed structures.", "known_errors": ["Against 9 binding energies of H, O and small molecules on Ru, Rh and Ir, derived from measurements, the mean absolute error was 0.33 eV (29% of the mean size) in rev-vdW-DF2, 0.49 (43%) in r²SCAN+rVV10, 0.33 (29%) in optB88-vdW and 0.29 (25%) in RPBE. In rev-vdW-DF2, all of them were too strong. RPBE's error is mostly that of NH₃ and two alkanes, which it binds too weakly or not at all. In rev-vdW-DF2, 7 differences between them of over 0.2 eV (0.61 on average) were 25% off, and 100% had the right sign. So rev-vdW-DF2 missed our pass mark (0.2 eV and 25%, with differences under 50% off and 85% right in sign). Trends between faces are barely tested. No measured case had a halogen, a precursor or a large ligand, or was on Mo or a compound.", "A random 75 early fragments were searched again, about three times as hard and from another seed. In rev-vdW-DF2 that found a state over 0.1 eV lower (3% of a mean formation energy) in 6 of them, by at most 0.8 eV. The larger ones among them had had about 50 to 65 starts on PET-MAD, where later ones have 112."], "adsorption_energy_eV": {"reaction": "SiF2(CH3)2(g) → SiF2(CH3)2*", "rev-vdW-DF2": -0.44, "r²SCAN+rVV10": -0.59, "optB88-vdW": -0.53, "RPBE": 0.24, "range": "0.83 eV, 184% of their mean size (0.15 eV without RPBE)", "signs": "differ, but only by RPBE's"}, "formation_energy_eV": {"reaction": "2 CH4(g) + SiH4(g) + 2 HF(g) → SiF2(CH3)2* + 4 H2(g)", "rev-vdW-DF2": -2.76, "r²SCAN+rVV10": -3.06, "optB88-vdW": -2.97, "RPBE": -1.63, "range": "1.43 eV, 55% of their mean size (0.30 eV without RPBE)", "signs": "agree"}, "desorption": {"about": "Whole, by detailed balance with an ideal gas, assuming that every collision sticks with no barrier, on 15 sites a nm². It may react sooner. The adsorbate's atoms vibrate harmonically on a rigid slab, with imaginary modes and those under 50 cm⁻¹ raised to that, which understates the entropy of what is loosely bound.", "°C": [200, 300, 400], "rev-vdW-DF2_zero_point_change_on_adsorbing_eV": 0.0, "free_energy_of_adsorption_at_10_Pa_eV": {"rev-vdW-DF2": [0.75, 0.99, 1.22], "r²SCAN+rVV10": [0.6, 0.84, 1.07], "optB88-vdW": [0.66, 0.9, 1.13]}, "log10_rate_constant_per_s": {"rev-vdW-DF2": [11.9, 12.6, 13.0], "r²SCAN+rVV10": [10.3, 11.2, 11.9], "optB88-vdW": [11.0, 11.8, 12.3], "range": [1.6, 1.4, 1.1]}, "unbound_at_this_structure_or_too_weakly_bound_for_a_rate_in": ["RPBE"]}, "in_rev-vdW-DF2": {"bonded": "F to 1 W", "bonds_to_the_slab_Å": {"F10–W(s)": [2.45]}, "own_bonds_Å": {"C1–Si5": 1.84, "Si5–C6": 1.84, "Si5–F10": 1.65, "Si5–F11": 1.6}, "bader_charge_e": -0.08, "bader_charges_e": {"C1": -0.78, "Si5": 3.04, "C6": -0.78, "F10": -0.89, "F11": -0.85}, "work_function_eV": {"clean": 5.02, "with_it": 4.56}, "d_band_centre_of_the_bonded_atoms_when_clean_eV": 0.0, "largest_move_of_a_slab_atom_Å": 0.05, "wavenumbers_cm-1": "28 30 37 65 74 83 154 162 187 207 235 302 319 618 685 716 720 772 809 835 900 1251 1253 1383 1391 1397 1399 2920 2923 2995 2996 3024 3025", "poses_and_their_eV_above_it_on_the_structures_mesh": [["F to 1 W", 0.0], ["no bond to the slab", 0.07]], "structure_Å": "C1 0.00 0.00 3.87; H2 -1.01 -0.41 3.75; H3 0.62 -0.40 3.05; H4 0.42 -0.37 4.82; Si5 -0.02 1.84 3.85; C6 1.60 2.72 3.88; H7 1.48 3.80 3.76; H8 2.12 2.53 4.83; H9 2.26 2.37 3.06; F10 -0.84 2.34 2.50; F11 -0.94 2.39 5.04; W(s) -0.76 2.29 0.05"}, "run_times": ["a search for a fragment's poses with the learned potential PET-MAD (75 atoms): 407 s on 16 vCPUs (AMD EPYC).", "relaxations with a learned potential, and not DFT (75 atoms): 26 s on one shared H100.", "rev-vdW-DF2 relaxation of a slab, 6 runs (64 to 75 atoms): 78 to 1,297 s each on 16 vCPUs (AMD EPYC, Intel Xeon).", "rev-vdW-DF2 single point on a slab, with a search for lower electronic states, 3 runs (64 to 75 atoms): 57 to 565 s each on 16 vCPUs (AMD EPYC, Intel Xeon).", "r²SCAN+rVV10 single point on a slab, with a search for lower electronic states, 2 runs (64 to 75 atoms): 206 to 232 s each on 16 vCPUs (AMD EPYC, Intel Xeon).", "optB88-vdW single point on a slab, with a search for lower electronic states, 2 runs (64 to 75 atoms): 48 to 88 s each on 16 vCPUs (AMD EPYC, Intel Xeon).", "RPBE single point on a slab, with a search for lower electronic states, 2 runs (64 to 75 atoms): 58 to 74 s each on 16 vCPUs (AMD EPYC, Intel Xeon).", "rev-vdW-DF2 force constants of an adsorbate by finite differences in the DFT code, 2 runs (75 atoms): 934 to 1,078 s each on 16 vCPUs (AMD EPYC)."]}